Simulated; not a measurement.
{"formula": "Cu(O2)F", "space_group": "C222_1", "property": "orbital make-up of the electronic states", "method": {"name": "r²SCAN+rVV10, with Löwdin's projections of the states", "program": "our DFT code", "known_error": "In our tests on 61 crystals, our DFT code and VASP agreed within 0.05 eV on a centre and 1 point on a share nine times in ten, but another choice of orbitals often changes a share by 10 to 60% of itself, and typically moves a centre by 0.1 eV, or by 0.3 for an early metal's d and 0.7 for a metal's p."}, "notes": ["Our DFT code projects the states on free atoms' orbitals, made orthogonal by Löwdin's method, and our own script averages over energy, so counts and shares are approximate.", "A shell's centre is the mean energy of the middle 80% of its filled states, over all its element's atoms, and its marks are the means around their 10% and 90% points. Its count includes its share of the bonds, so a formally empty shell has one too.", "What a shell has below the lowest energy that is counted, as in the 2s bands of N, O and F, is left out, so its count can be short.", "Energies are from the Fermi level, and states are counted down to −12 eV. A shell may have gaps between its marks, so its centre is a mean and needn't be a level. Weight in a distant band can pull a mark far out, and the centre too.", "Densities of states are of both spins, and are converged to about 5%, except beside narrow peaks and in dips. Those at the Fermi level are averaged over about 0.1 eV, so beside a steep edge they take in its tail.", "The rest of the states lies in shells that aren't named, such as most elements' outer s, or in no orbital, as between the atoms. Most metals' empty p shells aren't projected on, so their neighbours' counts and shares take in part of that weight.", "The remaining notes are on the crystal's structure and ground state.", "r²SCAN+rVV10 puts Cu's and Ag's filled d levels too high, so such a compound's gap is typically 0.8 to 1.5 eV too narrow, and can close."], "caution": "The crystal's structure or ground state is in some doubt; see the notes after the results.", "values": {"filled_shells": {"Cu 3d": {"electrons_per_atom": 9.2, "centre_eV": -2.55, "lower_mark_eV": -5.3, "upper_mark_eV": -1.2}, "O 2p": {"electrons_per_atom": 4.1, "centre_eV": -5.44, "lower_mark_eV": -8.5, "upper_mark_eV": -1.0}, "F 2p": {"electrons_per_atom": 5.7, "centre_eV": -4.5, "lower_mark_eV": -6.6, "upper_mark_eV": -2.1}}, "states_at_the_fermi_level_per_eV_per_atom": 0.12, "mean_states_per_eV_per_atom_in_ranges_from_the_fermi_level": {"−1.5 to 0 eV": 0.52, "−0.3 to 0 eV": 0.15, "0 to 0.3 eV": 0.13, "0 to 1.5 eV": 0.33}, "shares_at_the_fermi_level_percent": {"O 2p": 59, "Cu 3d": 33, "F 2p": 4, "the rest": 4}, "states_at_the_fermi_level_per_eV_per_atom_of_its_element": {"Cu 3d": 0.16, "O 2p": 0.14, "F 2p": 0.02}}, "structure": {"cell": {"a": 6.263, "b": 5.737, "c": 4.546}, "sites": [["Cu", "4a", 0.2145, 0, 0], ["O", "8c", 0.1026, 0.3639, 0.7719], ["F", "4b", 0, 0.1224, 0.25]], "relaxed_in": "r²SCAN+rVV10", "starting_structure": "a calculated one from the Alexandria database"}, "ground_state": {"method": "r²SCAN+rVV10", "program": "our DFT code", "energy_above_hull_meV_per_atom": 129, "magnetic_order": "none"}, "notes_on_the_results": {"notes": ["Within 1.5 eV of the Fermi level the density of states, per eV and atom and averaged over about 0.1 eV, is highest (1.18) at the lower end of that range. Within 1.5 eV of the Fermi level it is lowest (0.003) at the upper end of that range.", "The remaining notes are on the crystal's structure and ground state.", "The crystal's relaxation moved far from the starting structure.", "The crystal's strongest bonds, judged by their lengths, formed layers before its relaxation, and now form a three-dimensional network.", "Another structure of this formula, one from the Materials Project in space group Pmn2_1, lies 8 meV per atom below the crystal."]}, "run_times": {"this_property": ["Our DFT code, r²SCAN+rVV10 single point with density of states (8 atoms, 648 k-points, 3,840-point k-mesh for the density of states): 25 s on 16 vCPUs (AMD EPYC)."]}}